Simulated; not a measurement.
{"film": "amorphous In–Ga–Zn oxide (In:Ga:Zn = 5:1:6)", "defect": "one added H", "method": "Plane-wave PAW DFT in VASP 6.6.1, with the potentials In_d, Ga_d_GW, Zn, O and H, at 450 eV, in a periodic amorphous cell of about 72 metal atoms, made self-consistent at the one k-point (¼, ¼, ¼). Each run begins with a rough one in PBEsol, which in a charged cell gives a BRMIX warning, as it starts from neutral atoms. Every run is a single point at a structure that r²SCAN relaxed in our DFT code, in a cell that a learned potential had quenched. A defect's structure is a minimum from a search about one site. It needn't be the lowest there, nor its charge the stable one. The cell has one defect for about 100 O, and a uniform background cancels any charge. Its O are matched to the perfect film's by the least movement, which also names any vacant site, and a distance from the defect is from the nearest of that site and its H. r²SCAN and LAK are meta-GGAs, and HSE06 is a screened hybrid. A quadrupole coupling, as NMR sees it, is C_Q = eQV_zz/h, where V_zz is the largest principal value in size of the electric field gradient at the nucleus, with the atoms at rest and no spin. η is that tensor's asymmetry, from 0 to 1, and near 1 the sign of C_Q means little. Q is 2.85783 for ²H, −25.58 for ¹⁷O, 772 for ¹¹⁵In, 107 for ⁷¹Ga and 122 for ⁶⁷Zn, in mb (Pyykkö, Mol. Phys. 116, 1328, 2018), the last good to 8%. The cores are frozen, so their polarisation is left out. The atoms described are any H, any hydroxyl's O, the nearest metal to any H on metal and, where electrons are trapped, the nearby metal or pair of metals whose spheres gain most s electrons in r²SCAN. Beside an H, those must also match the metals that hold the electrons in our DFT code. If that leaves no O or no metal, the most changed one is added, which is that within 4 Å whose 1s level the defect moves most, up or down. In, Ga and Zn count as bonded to O within 2.65, 2.35 and 2.5 Å, and to H within 2.45, 2.2 and 2.25, and H to O within 1.3.", "film's_making": "The film is modelled by 7 cubic, periodic and stoichiometric cells of 162 atoms, with no surface and no hydrogen of their own. A learned potential cooled each from a melt, at 10 K/ps from 1,900 to 700 K, at no pressure. 1 more of this film's cells was dropped for beginning to crystallise. r²SCAN relaxed the cells to zero pressure, though a cube keeps a shear stress of about 1 GPa, and aged them: it put a vacancy (neutral, and +2) or a proton at each O, or a hydride beside each metal atom, relaxed, undid that and relaxed again, and kept any form that was over 0.04 eV lower with no O–O or metal–metal bond. A wider search can still find lower ones. A sputtered or ALD film isn't made so, and its structure may differ.", "known_errors": "Against PySCF's r²SCAN with all electrons in 11 small molecules, the gradients at In, Ga and Zn were on average 10 to 12% too small with the usual potentials, and 2 to 4% with semicore ones, which free the next s and p shells. With either they were about 4% too small at O, and 3% too large at H. In four cells of amorphous InGaZnO₄, semicore potentials raised In's by 10%, Ga's by 9% and Zn's by 4%. No value here is corrected for that. In five defects' cells with the usual potentials, a cutoff of 600 eV or four k-points moved an element's in r²SCAN by under 1% on average. No larger cell was tried, and no second code has repeated a film.", "lab_check": "Against seven measured couplings of Zn, Ga and O in crystalline oxides and hydroxides, r²SCAN's median miss was 20%, which misses our bar of 15%, LAK's 20% and HSE06's 18%. r²SCAN's were 20 to 26% too small at three Ga, 43% at the one Zn, and up to 17% too large at three O. With semicore potentials, which we tried afterwards, its median miss was 18%. We found none at In or H, or in a film.", "series": "Quadrupole couplings: added H atoms in amorphous In–Ga–Zn oxide (In:Ga:Zn = 5:1:6)", "cell": {"name": "cell 7, site 139", "atoms_with_no_defect": "In30 Ga6 Zn36 O90", "side_Å": 12.73, "film's_density_g/cm³": 6.14}, "charge": "−1", "hydrogen_is": "a hydroxyl", "atoms_within_4_Å_of_the_defect_or_described_below,_by_their_numbers_in_this_cell,_xyz_in_Å": "H 162: 0.00 0.00 0.00; O 90: -0.45 -0.36 -0.78; O 128: 1.46 0.80 0.98; Zn 70: 1.51 2.01 -0.59; In 8: 1.19 -1.35 -1.99; O 111: -1.86 -0.95 1.76; Ga 33: 0.34 1.50 2.30; O 77: 1.59 0.82 -2.18; In 24: -2.66 -1.04 -0.18; In 25: -0.59 1.15 -2.60; Ga 31: 2.60 -0.61 1.19; O 146: -0.31 2.68 -1.16; O 85: 2.37 -1.81 -0.26; O 140: -1.39 1.91 1.86; Zn 58: -1.85 2.53 0.05; In 10: -0.44 -2.06 2.67; O 76: -0.55 -0.83 -3.33; O 97: 1.80 -1.75 2.44; O 139: -3.24 1.21 -0.58; O 72: 0.36 0.28 3.66; O 110: -0.06 -3.51 1.16; Zn 41: -2.94 0.77 2.37; Zn 55: -2.19 -1.82 -2.74", "about_this_form": ["A wider search in r²SCAN has since found a lower form at this site and charge.", "In r²SCAN this form's highest filled level lies over the conduction edge or within 0.3 eV of it, so in a larger cell the band may take its electrons.", "Its H is bonded as at charge +1, and metals nearby trap the two further electrons. Except in Ga-rich films with no In, such forms nearly always lie over their site's form at +1 in HSE06, even with the Fermi level at the conduction edge."], "nuclei": [{"nucleus": "²H of atom 162", "is": "a hydroxyl's H", "neighbours_(and_how_many_O_each_metal_has)": "nearest O at 0.973 and 1.93 Å; its O has In at 2.26 Å (6 O), In at 2.37 Å (6 O), In at 2.39 Å (5 O)", "C_Q_MHz": {"r²SCAN": 0.272, "LAK": 0.272, "HSE06": 0.274}, "η": {"r²SCAN": 0.01, "LAK": 0.01, "HSE06": 0.01}}, {"nucleus": "¹⁷O of atom 90", "is": "a hydroxyl's O", "neighbours_(and_how_many_O_each_metal_has)": "In at 2.26 Å (6 O), In at 2.37 Å (6 O), In at 2.39 Å (5 O); H at 0.973 Å", "from_the_defect_Å": 0.97, "in_the_perfect_film": "Zn at 2.04 Å (4 O), In at 2.11 Å (6 O), In at 2.30 Å (6 O), In at 2.36 Å (6 O)", "moved_from_there_Å": 0.81, "in_the_perfect_film_in_r²SCAN": {"C_Q_MHz": -2.56, "η": 0.92}, "C_Q_MHz": {"r²SCAN": -5.51, "LAK": -5.83, "HSE06": -5.56}, "η": {"r²SCAN": 0.4, "LAK": 0.37, "HSE06": 0.42}}, {"nucleus": "¹¹⁵In of atom 24", "is": "a metal with a share of the trapped electrons", "neighbours": "O at 2.10, 2.32, 2.35, 2.39 and 2.47 Å; nearest metal Zn at 2.72 Å", "from_the_defect_Å": 2.86, "in_the_perfect_film": "O at 2.08, 2.11, 2.20, 2.20, 2.25 and 2.37 Å; nearest metal Ga at 2.98 Å", "moved_from_there_Å": 0.25, "s_electrons_gained_in_r²SCAN": 0.18, "in_the_perfect_film_in_r²SCAN": {"C_Q_MHz": 252, "η": 0.72}, "C_Q_MHz": {"r²SCAN": -384, "LAK": -400, "HSE06": -414}, "η": {"r²SCAN": 0.07, "LAK": 0.07, "HSE06": 0.06}}], "other_atoms_within_4_Å": {"columns": "the atom (and its neighbours), its distance from the defect in Å, C_Q in MHz in the perfect film in r²SCAN, the same here in r²SCAN, LAK and HSE06, and η here in r²SCAN", "rows": ["O 128 (Ga2Zn) 1.93 5.42 4.82 4.51 5.01 0.81", "Zn 70 (4 O) 2.58 18.6 -19.2 -19.4 -19.9 0.79", "In 8 (6 O) 2.69 -167 -115 -114 -121 0.84", "O 111 (In3Zn) 2.74 -3.29 -3.24 -3.01 -3.46 0.55", "Ga 33 (4 O) 2.77 13.7 13.7 13.8 14.3 0.76", "O 77 (In3Zn) 2.82 1.98 1.46 1.30 1.62 0.78", "In 25 (6 O) 2.91 169 195 194 205 0.61", "Ga 31 (4 O) 2.92 -16.7 -15.9 -16.0 -16.6 0.88", "O 146 (InZn3) 2.93 -1.22 1.33 1.27 1.34 0.87", "O 85 (In3Ga) 2.99 -1.80 -1.77 -1.64 -1.88 0.82", "O 140 (GaZn2) 3.01 2.45 3.11 2.91 3.22 0.58", "Zn 58 (4 O) 3.14 13.2 10.9 11.2 11.0 0.43", "In 10 (5 O, was 6 O) 3.40 219 231 231 246 0.62", "O 76 (In3Zn) 3.48 -1.57 -1.98 -1.82 2.00 0.98", "O 97 (In3Ga) 3.50 3.57 3.57 3.34 3.72 0.63", "O 139 (InGaZn2) 3.51 3.77 -4.84 -4.72 -4.95 0.88", "O 72 (InGaZn, was In2GaZn) 3.69 3.20 3.53 3.31 3.70 0.64", "O 110 (In3) 3.69 5.05 4.99 4.50 5.34 0.44", "Zn 41 (5 O) 3.85 23.2 22.1 22.6 22.2 0.41", "Zn 55 (3 O, was 4 O) 3.95 32.9 18.6 18.4 18.5 0.79"]}, "run_times": ["r²SCAN ground state, with core levels and field gradients, in VASP, 2 runs (162 to 163 atoms): 567 to 623 s each on 16 vCPUs (AMD EPYC, Intel Xeon).", "LAK ground state, with core levels and field gradients, in VASP (163 atoms): 599 s on 16 vCPUs (AMD EPYC).", "HSE06 ground state, with core levels and field gradients, in VASP (163 atoms): 3,632 s on 16 vCPUs (AMD EPYC)."]}